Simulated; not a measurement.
{"formula": "Na2CrHf2S6", "space_group": "C2/m", "property": "electric field gradients and quadrupole couplings", "method": {"name": "r²SCAN", "program": "dft", "known_error": "In our tests on 74 crystals, none a known magnet or with a U, 83 quadrupole couplings lay typically 10% from the measured ones, but small ones can be far off, and in four salts with nearly degenerate d orbitals Fe's Mössbauer splittings were mostly 1.6 to 3 times too large."}, "notes": ["The gradients are for atoms at rest. Vzz is the tensor's principal value of largest size. A coupling is the size of eQVzz/h, for the isotope's tabulated quadrupole moment Q (Stone, IAEA, INDC(NDS)-0833, 2021). A site's number counts its element's sites in the structure's order.", "Spin–orbit coupling is left out, which can move the gradients at and beside Hf. In our tests it moved some heavy elements' by next to nothing, and Bi's in Bi₂Se₃ by over half.", "The gradients are those of the magnetic state, whose order, uneven filling of the orbitals or slight distortion can give a site a gradient or an asymmetry that the structure's symmetry forbids. Where it makes a site's atoms differ, the largest is given. An NQR line leaves out the hyperfine field of that order, which would split it.", "The remaining notes are on the crystal's structure and ground state.", "r²SCAN can choose the wrong magnetic order, or give one to a crystal that really has none.", "r²SCAN puts the magnetic metals Cr, Fe and Co too low in energy beside many of their compounds, so this crystal's energy above the hull may be too high."], "caution": "The crystal's structure or ground state is in some doubt; see the notes after the results.", "values": {"sites": {"Na": {"Vzz_1e21_V_per_m2": -0.35, "asymmetry": 0.1, "Vzz_axis": "at 49° to its shortest bond (to S)", "isotope": "23Na", "quadrupole_coupling_size_MHz": 0.876, "highest_NQR_line_MHz": 0.439}, "Cr": {"Vzz_1e21_V_per_m2": 6.74, "asymmetry": 0.3, "isotope": "53Cr", "quadrupole_coupling_size_MHz": 24.4, "highest_NQR_line_MHz": 12.4}, "Hf": {"Vzz_1e21_V_per_m2": -5.22, "asymmetry": 0.45, "isotope": "177Hf", "quadrupole_coupling_size_MHz": 425, "highest_NQR_line_MHz": 89.2}, "S1": {"Vzz_1e21_V_per_m2": 2.12, "asymmetry": 0.04, "isotope": "33S", "quadrupole_coupling_size_MHz": 3.56, "highest_NQR_line_MHz": 1.78}, "S2": {"Vzz_1e21_V_per_m2": 1.44, "asymmetry": 0.46, "isotope": "33S", "quadrupole_coupling_size_MHz": 2.42, "highest_NQR_line_MHz": 1.25}}}, "structure": {"cell": {"a": 6.323, "b": 11.081, "c": 7.015, "beta": 106.89}, "sites": [["Na", "4g", 0, 0.1627, 0], ["Cr", "2c", 0, 0, 0.5], ["Hf", "4h", 0, 0.3302, 0.5], ["S", "4i", 0.2583, 0, 0.2959], ["S", "8j", 0.2438, 0.17, 0.7168]], "relaxed_in": "r²SCAN", "starting_structure": "a calculated one from the Alexandria database"}, "ground_state": {"method": "r²SCAN", "program": "dft", "energy_above_hull_meV_per_atom": 7, "magnetic_order": "antiferromagnetic"}, "notes_on_the_results": {"notes": ["The remaining notes are on the crystal's structure and ground state.", "Without a U, the gap in r²SCAN of a compound with moments on an open d shell can be several times too narrow."]}, "run_times": {"this_property": ["r²SCAN single point with electric field gradients (22 atoms, 256 k-points, spin-polarised): 64 s on 16 vCPUs (Intel Xeon)."]}}